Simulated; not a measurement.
{"formula": "Fe3B7O13I", "space_group": "R3c", "property": "band gap and magnetic moments under pressure", "method": {"name": "r²SCAN+U (U = 2.5 eV on Fe), from cells of slightly less and more volume with the shape and atoms relaxed, at 0 K", "program": "dft", "known_error": "In our tests of r²SCAN on nine mostly stiff crystals without moments, the gap's dE/d ln V was on average 1.0 eV from the measured one and its dE/dP 7 meV per GPa, though a soft crystal's error per GPa can be many times that, and those tests say nothing of a magnet's slopes."}, "notes": ["The slopes leave out spin–orbit coupling, which can change them.", "The remaining notes are on the crystal's structure and ground state.", "In our tests on oxides, the gap in r²SCAN with a U missed measured ones by 0.5 eV on average, and was about as often too wide as too narrow.", "r²SCAN+U can choose the wrong magnetic order, or give one to a crystal that really has none."], "caution": "Some of these results are doubtful; see the notes after them.", "values": {"gap_slope_with_pressure_meV_per_GPa": -6.9, "gap_slope_with_log_volume_eV": 1.04, "least_direct_gap_slope_with_log_volume_eV": 1.0, "log_moment_slope_with_log_volume": 0.04, "hydrostatic_bulk_modulus_GPa": 150}, "structure": {"cell": {"a": 8.674, "c": 21.238}, "sites": [["Fe", "18b", 0.0216, 0.5107, 0], ["B", "6a", 0, 0, 0.1021], ["B", "18b", 0.0038, 0.5007, 0.2515], ["B", "18b", 0.0995, 0.2022, 0.4738], ["O", "6a", 0, 0, 0.4901], ["O", "18b", 0.0018, 0.1593, 0.6061], ["O", "18b", 0.0224, 0.2217, 0.9152], ["O", "18b", 0.0294, 0.4442, 0.6904], ["O", "18b", 0.0767, 0.379, 0.1316], ["I", "6a", 0, 0, 0.2568]], "relaxed_in": "r²SCAN+U (U = 2.5 eV on Fe)", "starting_structure": "a calculated one from the Materials Project"}, "ground_state": {"method": "r²SCAN+U", "program": "dft", "energy_above_hull_meV_per_atom": 0, "band_gap_eV": 3.4, "band_gap_with_spin_orbit_eV": 3.39, "magnetic_order": "antiferromagnetic"}, "notes_on_the_results": {"notes": ["With 2% less and more volume (steps of 0.02 in ln V), and the shape and atoms relaxed, in the same magnetic order, the pressure changes by +3.11 and −2.89 GPa, which is a bulk modulus of 150 GPa. Each 1% of volume changes a by 0.32% and c by 0.36%.", "The r²SCAN+U gap changes by −21 meV when squeezed and by +20 meV when stretched, so dE/d ln V is 1.04 eV and dE/dP is −6.9 meV per GPa.", "The least direct gap changes by −21 meV when squeezed and by +19 meV when stretched, so its dE/d ln V is 1.00 eV and its dE/dP is −6.6 meV per GPa.", "The integral of the spin density's size, which is 0.49 μB per atom, changes by −0.08% when squeezed and by +0.08% when stretched, so d ln m/d ln V is 0.04.", "A slope of under 1 eV in the volume is within the method's error, so even its sign is unsure."]}, "run_times": {"this_property": ["r²SCAN+U relaxation in a fixed cell, 7 runs (48 atoms, 108 k-points, spin-polarised): from 8.2 min (4 steps) to 17 min (5 steps) on 16 vCPUs, summing to 84 min.", "r²SCAN+U single point with band energies, 3 runs (48 atoms, 108 k-points, spin-polarised): from 3.2 min (bands at 48 k-points) to 3.9 min (bands at 50 k-points) on 16 vCPUs, summing to 11 min.", "Together these used 25 vCPU-hours."]}}